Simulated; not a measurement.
{"formula": "RbLiO", "space_group": "Pnma", "property": "phonon spectrum", "method": {"name": "harmonic phonons by finite displacements in r²SCAN", "program": "The DFT code for the forces and phonopy 4.13 for the interpolation, with our own scripts for the force constants and sums", "known_error": "In our tests of r²SCAN on insulators without moments, the highest optical frequency at Γ, without any longitudinal shift, was typically 1.3% from the measured one (91 crystals) and the entropy at 298 K 1.2% (62), with nine in ten within about 6 and 4%, but one soft polar mode was 30% too low."}, "notes": ["The force constants are from frozen waves at 9 distinct wavevectors, on a superlattice that is at least 13 Å across.", "The LO–TO splitting is from Born charges and ε∞ found by perturbation theory with r²SCAN.", "The sums over the modes are given whether or not the crystal survives to each temperature, and leave out anharmonicity and thermal expansion.", "An instability between the calculated wavevectors could be missed, as could a weak one to a uniform strain.", "The Debye temperature is that of a Debye spectrum with the same mean frequency, and can lie far from the usual one, which rests on the sound waves.", "The dispersion's lines are in the reciprocal axes of the conventional cell, and run from Γ up to the wave that doubles the primitive cell. A point with * is interpolated, which is least sure for the lowest branches, and can make a real mode imaginary. At ζ = 0 the longitudinal modes have their shift for that direction.", "Wavevectors q are in the reciprocal axes of the conventional cell.", "The remaining notes are on the crystal's structure and ground state.", "The gap in r²SCAN is typically 20 to 30% too narrow, by our tests."], "caution": "Some of these results are doubtful; see the notes after them.", "values": {"has_imaginary_modes": null, "highest_frequency_cm-1": 696, "optical_frequencies_at_gamma_cm-1": [13, 38, 47, 47, 64, 81, 82, 90, 104, 104, 105, 127, 137, 153, 163, 181, 198, 313, 316, 320, 334, 389, 411, 452, 470, 517, 524, 528, 544, 582, 583, 685, 685], "frequencies_at_zone_boundary_cm-1": {"q = (0, 0, 1/2)": [12, 12, 36, 36, 43, 43, 58, 58, 85, 85, 92, 92, 99, 99, 134, 134, 173, 173, 217, 217, 314, 314, 327, 327, 400, 400, 476, 476, 526, 526, 546, 546, 582, 582, 685, 685], "q = (1/2, 0, 0)": [30, 30, 39, 39, 41, 41, 76, 76, 81, 81, 90, 90, 111, 111, 136, 136, 159, 159, 194, 194, 315, 315, 329, 329, 401, 401, 474, 474, 524, 524, 577, 577, 582, 582, 685, 685], "q = (1/2, 0, 1/2)": [30, 30, 38, 38, 56, 56, 80, 80, 81, 81, 88, 88, 96, 96, 144, 144, 168, 168, 185, 185, 315, 315, 330, 330, 407, 407, 463, 463, 525, 525, 575, 575, 582, 582, 685, 685], "q = (0, 1/2, 1/2)": [50, 50, 66, 66, 70, 70, 101, 101, 102, 102, 111, 111, 133, 133, 152, 152, 282, 282, 284, 284, 374, 374, 375, 375, 421, 421, 428, 428, 453, 453, 457, 457, 665, 665, 669, 669], "q = (0, 1/2, 0)": [52, 52, 68, 68, 76, 76, 98, 98, 103, 103, 109, 109, 137, 137, 145, 145, 282, 282, 285, 285, 368, 368, 381, 381, 421, 421, 428, 428, 454, 454, 456, 456, 665, 665, 669, 669], "q = (1/2, 1/2, 1/2)": [63, 63, 63, 63, 82, 82, 82, 82, 105, 105, 105, 105, 147, 147, 147, 147, 274, 274, 274, 274, 373, 373, 373, 373, 428, 428, 428, 428, 456, 456, 456, 456, 668, 668, 668, 668], "q = (1/2, 1/2, 0)": [66, 66, 66, 66, 83, 83, 83, 83, 104, 104, 104, 104, 145, 145, 145, 145, 274, 274, 274, 274, 374, 374, 374, 374, 428, 428, 428, 428, 456, 456, 456, 456, 668, 668, 668, 668]}, "dispersion_cm-1": {"(ζ, 0, 0)": {"ζ = 0": [0, 0, 0, 13, 38, 47, 47, 64, 81, 82, 90, 104, 104, 105, 127, 137, 163, 181, 193, 223, 313, 316, 320, 334, 389, 411, 452, 500, 517, 524, 528, 582, 583, 611, 685, 685], "ζ = 1/4*": [20, 21, 23, 38, 45, 48, 58, 67, 78, 83, 84, 95, 101, 118, 131, 138, 155, 184, 184, 212, 312, 317, 323, 334, 394, 406, 458, 492, 522, 524, 544, 582, 583, 601, 685, 685], "ζ = 1/2": [30, 30, 39, 39, 41, 41, 76, 76, 81, 81, 90, 90, 111, 111, 136, 136, 159, 159, 194, 194, 315, 315, 329, 329, 401, 401, 474, 474, 524, 524, 577, 577, 582, 582, 685, 685]}, "(0, ζ, 0)": {"ζ = 0": [0, 0, 0, 13, 38, 47, 47, 64, 82, 90, 104, 104, 105, 127, 137, 147, 153, 163, 181, 198, 313, 316, 320, 334, 389, 411, 452, 470, 517, 524, 528, 544, 583, 681, 685, 685], "ζ = 1/4*": [35, 46, 48, 64, 66, 78, 84, 87, 93, 97, 99, 102, 134, 135, 148, 170, 186, 197, 247, 260, 339, 347, 378, 383, 386, 399, 426, 450, 469, 481, 493, 500, 643, 680, 681, 683], "ζ = 1/2": [52, 52, 68, 68, 76, 76, 98, 98, 103, 103, 109, 109, 137, 137, 145, 145, 282, 282, 285, 285, 368, 368, 381, 381, 421, 421, 428, 428, 454, 454, 456, 456, 665, 665, 669, 669]}, "(0, 0, ζ)": {"ζ = 0": [0, 0, 0, 13, 38, 47, 47, 64, 81, 82, 90, 104, 104, 105, 127, 153, 163, 178, 198, 230, 313, 316, 320, 334, 389, 411, 470, 481, 524, 528, 544, 547, 582, 583, 685, 685], "ζ = 1/4*": [9, 13, 20, 32, 39, 46, 47, 65, 82, 83, 89, 100, 102, 103, 129, 145, 168, 177, 205, 226, 313, 315, 322, 332, 392, 408, 472, 479, 525, 528, 544, 547, 582, 583, 685, 685], "ζ = 1/2": [12, 12, 36, 36, 43, 43, 58, 58, 85, 85, 92, 92, 99, 99, 134, 134, 173, 173, 217, 217, 314, 314, 327, 327, 400, 400, 476, 476, 526, 526, 546, 546, 582, 582, 685, 685]}}, "density_of_states": {"bin_width_cm-1": 40, "percent_of_modes": [2, 16, 16, 9, 6, 2, 2, 3, 6, 6, 7, 6, 4, 2, 1, 1, 5, 4]}, "mean_frequency_cm-1": 280, "mean_frequency_by_element_cm-1": {"Rb": 81, "Li": 469, "O": 290}, "debye_temperature_of_the_mean_frequency_K": 537, "widest_gap_cm-1": 0, "zero_point_energy_meV_per_atom": 52.1, "vibrational_free_energy_meV_per_atom": {"50 K": 51, "100 K": 47, "200 K": 31, "298 K": 6, "600 K": -110, "1000 K": -319}, "vibrational_entropy_J_per_K_mol_atoms": {"50 K": 4.3, "100 K": 10.7, "200 K": 20.7, "298 K": 28.3, "600 K": 43.9, "1000 K": 56.3}, "isochoric_heat_capacity_J_per_K_mol_atoms": {"50 K": 6.8, "100 K": 11.6, "200 K": 17.5, "298 K": 20.6, "600 K": 23.6, "1000 K": 24.4}, "isochoric_specific_heat_at_298_K_J_per_g_K": 0.57, "mean_on_site_force_constant_N_per_m": {"Rb": 41, "Li": 100, "O": 100}, "rms_displacement_along_one_axis_at_298_K_Å": null, "rms_displacement_along_one_axis_at_0_K_Å": null, "rms_displacement_by_axis_at_298_K_Å": null}, "structure": {"cell": {"a": 6.525, "b": 3.494, "c": 8.88}, "sites": [["Rb", "4c", 0.0027, 0.25, 0.1789], ["Li", "4c", 0.3977, 0.25, 0.0023], ["O", "4c", 0.187, 0.25, 0.5478]], "relaxed_in": "r²SCAN", "starting_structure": "a measured one from the Crystallography Open Database"}, "ground_state": {"method": "r²SCAN", "program": "dft", "energy_above_hull_meV_per_atom": 0, "magnetic_order": "none"}, "notes_on_the_results": {"notes": ["The optical frequencies at Γ are without the shift of the longitudinal modes, which takes none above the highest.", "The zone's boundary is listed only where a wave doubles the cell. The softest mode there has 89% of its kinetic energy on Rb, and moves the atoms mostly along b. Rb moves furthest.", "The spectrum has no gap wider than 6 cm⁻¹.", "A mode at Γ or on the zone's boundary is too soft, beside the calculation's noise, to be sure of its frequency or that it's real, so the displacements are unsettled and may be far off, and the sums at 50 to 200 K are less sure than the rest."]}, "run_times": {"this_property": ["r²SCAN single point, 18 runs: from 10 s (12 atoms, 64 k-points) to 23 s (24 atoms, 32 k-points) on 4 vCPUs (AMD EPYC), summing to 4.2 min.", "r²SCAN single point, 51 runs: from 6 s (24 atoms, 32 k-points) to 18 s (48 atoms, 16 k-points) on 16 vCPUs, summing to 9.8 min.", "r²SCAN DFPT permittivity and Born charges with their ground state (12 atoms, 48 k-points, further k-points of its own for the field's response): 29 s on 4 vCPUs (Intel Xeon Platinum 8375C).", "phonopy, phonon spectrum and thermal properties from given force constants (12 atoms): 2 s on 4 vCPUs (AMD EPYC).", "phonopy, phonon density of states from given force constants (12 atoms): 2 s on 4 vCPUs (AMD EPYC).", "phonopy, phonon dispersion from given force constants (12 atoms): 1 s on 4 vCPUs (AMD EPYC).", "Together these used 2.9 vCPU-hours."]}}